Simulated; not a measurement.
{"formula": "NH4Gd(C2O4)2·H2O", "space_group": "P2/c", "property": "band gap and magnetic moments under pressure", "method": {"name": "r²SCAN+rVV10, from cells of slightly less and more volume with the shape and atoms relaxed, at 0 K", "program": "dft", "known_error": "In our tests of r²SCAN on nine mostly stiff crystals without moments, the gap's dE/d ln V was on average 1.0 eV from the measured one and its dE/dP 7 meV per GPa, though a soft crystal's error per GPa can be many times that, and those tests say nothing of a magnet's slopes."}, "notes": ["Its molecules, chains or layers are only weakly bound to one another, so the modulus, and any slope per GPa, is rough.", "The remaining notes are on the crystal's structure and ground state.", "The gap in r²SCAN+rVV10 is typically 20 to 30% too narrow, by our tests.", "r²SCAN+rVV10 can choose the wrong magnetic order, or give one to a crystal that really has none."], "caution": "The crystal's structure or ground state is in some doubt; see the notes after the results.", "values": {"gap_slope_with_pressure_meV_per_GPa": -64.7, "gap_slope_with_log_volume_eV": 1.88, "least_direct_gap_slope_with_log_volume_eV": 1.89, "log_moment_slope_with_log_volume": 0.0, "hydrostatic_bulk_modulus_GPa": 29.1}, "structure": {"cell": {"a": 8.024, "b": 6.019, "c": 12.01, "beta": 131.31}, "sites": [["N", "2e", 0, 0.01, 0.25], ["H", "4g", 0.047, 0.0867, 0.7037], ["H", "4g", 0.1324, 0.1077, 0.3328], ["H", "4g", 0.3891, 0.1114, 0.1669], ["Gd", "2f", 0.5, 0.6269, 0.25], ["C", "4g", 0.0332, 0.3878, 0.9868], ["C", "4g", 0.4164, 0.4056, 0.4507], ["O", "2f", 0.5, 1.0152, 0.25], ["O", "4g", 0.1195, 0.2549, 0.6046], ["O", "4g", 0.2356, 0.3558, 0.0584], ["O", "4g", 0.3233, 0.4084, 0.3167], ["O", "4g", 0.3848, 0.2631, 0.5117]], "relaxed_in": "r²SCAN+rVV10", "starting_structure": "a calculated one from the Materials Project"}, "ground_state": {"method": "r²SCAN+rVV10", "program": "dft", "energy_above_hull_meV_per_atom": 41, "band_gap_eV": 3.57, "magnetic_order": "ferromagnetic", "kind_of_order_is_decided_in_this_method": false}, "notes_on_the_results": {"notes": ["With 2% less and more volume (steps of 0.02 in ln V), and the shape and atoms relaxed, in the same magnetic order, the pressure changes by +0.60 and −0.57 GPa, which is a bulk modulus of 29.1 GPa. Each 1% of volume changes a by 0.29%, b by 0.31% and c by 0.42%, and the angles too.", "The r²SCAN+rVV10 gap changes by −37 meV when squeezed and by +38 meV when stretched, so dE/d ln V is 1.88 eV and dE/dP is −64.7 meV per GPa.", "The least direct gap changes by −36 meV when squeezed and by +40 meV when stretched, so its dE/d ln V is 1.89 eV and its dE/dP is −64.9 meV per GPa.", "The integral of the spin density's size, which is 0.34 μB per atom, changes by 0.00% when squeezed and by 0.00% when stretched, so d ln m/d ln V is 0.00. The net moment doesn't change.", "The remaining notes are on the crystal's structure and ground state.", "The magnetic order is undecided, since the lowest states are too close to rank with confidence."]}, "run_times": {"this_property": ["r²SCAN+rVV10 relaxation in a fixed cell, 9 runs (42 atoms, 90 k-points, spin-polarised): from 29 s (1 step) to 97 s (7 steps) on 16 vCPUs (AMD EPYC), summing to 9.3 min.", "r²SCAN+rVV10 single point with band energies, 3 runs (42 atoms, 90 k-points, bands at 35 k-points, spin-polarised): 31 to 34 s each on 16 vCPUs (AMD EPYC), summing to 99 s.", "Together these used 2.9 vCPU-hours."]}}